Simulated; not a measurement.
{"material": "amorphous Y₁O₁.₂₉N₀.₁₄ on monolayer WS₂", "family": "amorphous insulators on monolayer channels", "design": {"channel": "WS2", "host": "Y", "guest": "Y", "share": 0.4, "nitrogen": 0.1}, "what": "one periodic stack of amorphous Y₁O₁.₂₉N₀.₁₄ and monolayer WS₂, with two interfaces", "formula": "W12Y45H8N7O61S24", "method": "A stack is periodic, with one perfect trigonal prismatic sheet of 12 formula units between the two faces of a film of the insulator. The film was melted and quenched alone by the learned potential PET-MAD, with every mass set to 25 u, and four hydrogens on each face, which extra anions balance (two H₂O in an oxide). Restraints kept it within 21 Å, the anions apart, and each hydrogen on an anion near its face. That potential, with D3's dispersion, laid the sheet on the film and set the stack's height. Then r²SCAN+rVV10 relaxed its atoms for up to about eight steps at Γ, and r²SCAN at one other k-point lined up the sheet and the film's middle by the potentials at their atoms. The insulator's edges are medians over 6 cells of the glass alone, which PET-MAD quenched and r²SCAN relaxed. They are from PBE0 with 1/ε∞ of exact exchange, in one snapshot of PET-MAD's zero-point and 300 K vibrations. The sheet is cut from the 2H crystal, as r²SCAN+rVV10 relaxes that. Its edges are the free sheet's in HSE06, each moved as spin–orbit coupling moves r²SCAN's. The code is our DFT code, but for the crystal, the spin–orbit shifts and the glass's ε∞, which are VASP's.", "check_against_measurements": {"summary": "This method failed its check, against 20 barriers for holes by photoemission on MoS₂ and WS₂ of one or more layers. A change of insulator was 1.31 eV off (root mean square), where 0.5 was allowed and predicting no change gives 1.28. The values were 1.0 eV off, and the worst, one each of TiO₂ and ZnO, 2.5 eV. Three changes of channel on silica were 0.95 eV off, against 0.57. Six conduction edges by internal photoemission were from 0.4 eV too low to 1.4 eV too high. These figures are from before hydrogen was tethered to the anions in the melt. The channel's gap, which the barrier for electrons subtracts, is unchecked, as are the density, the permittivity and the bonds.", "properties": {}}, "caveats": ["The barriers rest on the dipoles of the film's faces, which the potential and the assumed amount of hydrogen set, and the standard errors leave that out. The potential feels no long-range field, and nothing keeps a film unpolarised. So a stack's barriers are for the film's middle, between faces whose own can differ by 2 eV. An insulator that is grown on a sheet may meet it quite differently, and its screening of the sheet's gap isn't included.", "A stack has a gap if r²SCAN gives it over 0.3 eV at its one k-point. The others are averaged in, and the mean is unsound if they are the majority.", "By our own rule, a cell is partly crystallised if its cations' strongest Bragg peak is over half a perfect crystal's. Glassy ones have 0.15 to 0.4 of it, and some lie between.", "The hybrid's gaps of these glasses can miss those of real films by about 2 eV either way. Silica's is 9.9 eV against a measured 8.9 (Afanas'ev and Stesmans, 2000).", "The quick quench leaves defects in some films, such as molecules of water, or silicon with under four anions."], "against_photoemission": "This very pair wasn't compared. In the check's Y₂O₃ on monolayer WS₂, the barrier for holes is 1.40 eV below one group's measured value. Nitrogen moves the valence edge, and this design may miss by another amount.", "this_stack": {"electron_barrier_ev": null, "hole_barrier_ev": null, "r2scan_gap_at_one_k_point_ev": 0.08}, "mean_of_all_stacks": {"electron_barrier_ev": null, "hole_barrier_ev": null, "percent_with_a_gap": 37.5}, "partly_crystallised": false, "strongest_bragg_peak_of_the_cations": 0.387, "closest_pair_across_without_hydrogen": {"atoms": "S–O", "angstrom": 2.72}, "hydrogens_on_no_anion": 0, "oxygens_with_two_or_more_hydrogens": 0, "quench_ps": 13.8, "structure_from_learned_potential": {"lattice_angstrom": [[10.97, 0.0, 0.0], [-5.485, 9.5, 0.0], [0.0, 0.0, 25.089]], "sites_fractional": [["W", 0.1749, 0.6584, 0.0651], ["S", 0.8414, 0.3259, 0.0009], ["S", 0.8408, 0.3249, 0.1259], ["W", 0.3427, 0.9906, 0.0628], ["S", 0.009, 0.6571, 0.0021], ["S", 0.007, 0.6591, 0.1262], ["W", 0.1741, 0.1572, 0.0639], ["S", 0.8385, 0.8228, 0.0017], ["S", 0.8428, 0.8262, 0.1263], ["W", 0.3387, 0.4879, 0.067], ["S", 0.0068, 0.1569, 0.0017], ["S", 0.0058, 0.1585, 0.125], ["W", 0.507, 0.8245, 0.0652], ["S", 0.1772, 0.4932, 0.0034], ["S", 0.171, 0.4897, 0.1275], ["W", 0.5074, 0.3243, 0.0651], ["S", 0.174, 0.9911, 0.0007], ["S", 0.1766, 0.9888, 0.1236], ["W", 0.675, 0.6575, 0.0655], ["S", 0.341, 0.325, 0.003], ["S", 0.3388, 0.3202, 0.1283], ["W", 0.8404, 0.9903, 0.0635], ["S", 0.504, 0.6534, 0.0062], ["S", 0.5081, 0.6585, 0.1282], ["W", 0.6747, 0.1585, 0.0632], ["S", 0.3415, 0.8218, 0.0017], ["S", 0.3416, 0.8263, 0.1272], ["W", 0.8404, 0.4913, 0.064], ["S", 0.5084, 0.1594, 0.0017], ["S", 0.5078, 0.1565, 0.1261], ["W", 0.0069, 0.8238, 0.0633], ["S", 0.6726, 0.4915, 0.0022], ["S", 0.6749, 0.4914, 0.1274], ["W", 0.0068, 0.325, 0.0636], ["S", 0.6726, 0.9884, 0.0013], ["S", 0.6759, 0.9934, 0.1251], ["O", 0.6855, 0.6801, 0.5386], ["Y", 0.479, 0.9848, 0.265], ["O", 0.199, 0.9694, 0.83], ["Y", 0.1127, 0.9032, 0.2735], ["O", 0.3544, 0.5489, 0.4415], ["O", 0.058, 0.6289, 0.7729], ["O", 0.3324, 0.9875, 0.5659], ["O", 0.5423, 0.6693, 0.3054], ["O", 0.6061, 0.3971, 0.3137], ["N", 0.5459, 0.9569, 0.6349], ["O", 0.8262, 0.2912, 0.3602], ["Y", 0.2557, 0.1352, 0.5823], ["Y", 0.5565, 0.2286, 0.7972], ["O", 0.9899, 0.2851, 0.267], ["O", 0.6206, 0.2438, 0.7149], ["O", 0.8848, 0.8517, 0.2885], ["Y", 0.54, 0.75, 0.467], ["O", 0.4839, 0.265, 0.8834], ["Y", 0.9465, 0.1213, 0.6268], ["O", 0.5024, 0.8471, 0.5315], ["N", 0.6472, 0.1575, 0.4602], ["Y", 0.8943, 0.7833, 0.5804], ["O", 0.0594, 0.0223, 0.2125], ["O", 0.297, 0.3942, 0.347], ["O", 0.723, 0.9399, 0.7506], ["Y", 0.9629, 0.8798, 0.8324], ["Y", 0.9015, 0.1287, 0.7944], ["O", 0.7217, 0.4348, 0.8205], ["O", 0.5489, 0.7112, 0.8966], ["O", 0.1069, 0.3467, 0.5964], ["Y", 0.3164, 0.8584, 0.64], ["N", 0.7187, 0.3743, 0.5677], ["Y", 0.1936, 0.0729, 0.7361], ["O", 0.923, 0.4806, 0.6767], ["O", 0.0758, 0.7433, 0.6104], ["Y", 0.0321, 0.6521, 0.3996], ["O", 0.0882, 0.1244, 0.7998], ["Y", 0.3522, 0.9465, 0.3841], ["O", 0.9341, 0.3354, 0.8133], ["N", 0.8713, 0.68, 0.8822], ["Y", 0.3444, 0.6312, 0.355], ["O", 0.0742, 0.5322, 0.5193], ["O", 0.5542, 0.0848, 0.3385], ["Y", 0.5544, 0.7609, 0.6031], ["O", 0.3875, 0.1809, 0.3863], ["Y", 0.1745, 0.7798, 0.5182], ["O", 0.8226, 0.9653, 0.8539], ["O", 0.9588, 0.8558, 0.7447], ["O", 0.6429, 0.6678, 0.7928], ["O", 0.4066, 0.5461, 0.5631], ["N", 0.775, 0.8817, 0.4405], ["Y", 0.3032, 0.5687, 0.8867], ["O", 0.317, 0.283, 0.517], ["Y", 0.6964, 0.0463, 0.3917], ["Y", 0.5399, 0.4398, 0.5421], ["Y", 0.3382, 0.3273, 0.4291], ["Y", 0.9103, 0.0591, 0.2608], ["O", 0.8733, 0.066, 0.3459], ["Y", 0.6831, 0.404, 0.6524], ["Y", 0.0589, 0.2843, 0.3591], ["O", 0.2342, 0.7685, 0.438], ["O", 0.4481, 0.3361, 0.6215], ["Y", 0.6361, 0.5424, 0.8646], ["O", 0.7995, 0.6409, 0.6604], ["Y", 0.6486, 0.0634, 0.7072], ["Y", 0.4153, 0.5189, 0.7646], ["Y", 0.5826, 0.0672, 0.5488], ["O", 0.8406, 0.6813, 0.3733], ["N", 0.9878, 0.7784, 0.4939], ["O", 0.8272, 0.1423, 0.5515], ["O", 0.3987, 0.4528, 0.8488], ["O", 0.1718, 0.6591, 0.8741], ["O", 0.5117, 0.6197, 0.6826], ["Y", 0.9473, 0.5298, 0.8483], ["O", 0.1564, 0.1426, 0.6597], ["O", 0.8362, 0.4852, 0.4391], ["O", 0.3283, 0.8122, 0.308], ["O", 0.0991, 0.5232, 0.3482], ["Y", 0.3119, 0.4396, 0.6414], ["Y", 0.005, 0.7082, 0.7007], ["O", 0.5646, 0.447, 0.4516], ["Y", 0.6029, 0.8483, 0.8225], ["Y", 0.7242, 0.6256, 0.3013], ["O", 0.5194, 0.0002, 0.7967], ["O", 0.2366, 0.8927, 0.7161], ["O", 0.2192, 0.4222, 0.7221], ["Y", 0.0466, 0.5145, 0.6054], ["O", 0.6658, 0.947, 0.2462], ["O", 0.3782, 0.6802, 0.8058], ["O", 0.0232, 0.02, 0.5648], ["Y", 0.8356, 0.3464, 0.5004], ["Y", 0.2695, 0.2238, 0.8554], ["O", 0.7851, 0.8826, 0.6323], ["O", 0.1236, 0.8661, 0.359], ["O", 0.3788, 0.2572, 0.775], ["Y", 0.9249, 0.06, 0.495], ["Y", 0.9155, 0.4147, 0.2924], ["O", 0.891, 0.1942, 0.7042], ["Y", 0.6397, 0.3098, 0.3943], ["Y", 0.7352, 0.766, 0.7108], ["Y", 0.2666, 0.8166, 0.8042], ["N", 0.0833, 0.2487, 0.4476], ["Y", 0.3604, 0.2465, 0.307], ["Y", 0.0253, 0.4185, 0.7356], ["O", 0.9202, 0.6192, 0.2574], ["O", 0.4951, 0.8379, 0.397], ["O", 0.2649, 0.6408, 0.6325], ["Y", 0.7773, 0.6569, 0.4583], ["Y", 0.949, 0.9242, 0.3733], ["O", 0.1229, 0.1061, 0.3177], ["O", 0.3335, 0.0657, 0.2581], ["O", 0.1567, 0.3305, 0.8951], ["Y", 0.2077, 0.4319, 0.5107], ["H", 0.6475, 0.8949, 0.2133], ["H", 0.5819, 0.7642, 0.2912], ["H", 0.9192, 0.6188, 0.2188], ["H", 0.1438, 0.103, 0.2003], ["H", 0.4997, 0.2246, 0.9151], ["H", 0.6034, 0.7691, 0.926], ["H", 0.0676, 0.2835, 0.9131], ["H", 0.9112, 0.7174, 0.9192]]}, "structure_after_r2scan": {"lattice_angstrom": [[10.97, 0.0, 0.0], [-5.485, 9.5, 0.0], [0.0, 0.0, 25.089]], "sites_fractional": [["W", 0.2273, 0.6794, 0.0667], ["S", 0.8934, 0.3459, 0.0024], ["S", 0.894, 0.3451, 0.128], ["W", 0.394, 0.0118, 0.0658], ["S", 0.0606, 0.6785, 0.0037], ["S", 0.0595, 0.6789, 0.1286], ["W", 0.226, 0.1776, 0.066], ["S", 0.8927, 0.844, 0.0033], ["S", 0.8934, 0.8444, 0.1283], ["W", 0.3931, 0.511, 0.0674], ["S", 0.0594, 0.1766, 0.0034], ["S", 0.0592, 0.1804, 0.1273], ["W", 0.5607, 0.845, 0.0668], ["S", 0.2295, 0.5146, 0.0041], ["S", 0.2248, 0.5107, 0.1288], ["W", 0.5595, 0.3442, 0.0668], ["S", 0.2269, 0.0119, 0.0029], ["S", 0.2277, 0.0108, 0.1274], ["W", 0.7282, 0.6775, 0.0667], ["S", 0.3934, 0.3458, 0.0043], ["S", 0.3921, 0.3431, 0.1295], ["W", 0.8938, 0.0109, 0.0657], ["S", 0.5617, 0.6759, 0.0061], ["S", 0.5615, 0.6784, 0.1297], ["W", 0.7276, 0.179, 0.0654], ["S", 0.3938, 0.845, 0.0042], ["S", 0.3943, 0.8463, 0.1293], ["W", 0.893, 0.5113, 0.0658], ["S", 0.56, 0.1788, 0.0036], ["S", 0.561, 0.1773, 0.1287], ["W", 0.0598, 0.8453, 0.0658], ["S", 0.7249, 0.51, 0.0038], ["S", 0.7271, 0.5105, 0.1291], ["W", 0.06, 0.3457, 0.0649], ["S", 0.7262, 0.0104, 0.0032], ["S", 0.7293, 0.0139, 0.1277], ["O", 0.6658, 0.6713, 0.5363], ["Y", 0.4674, 0.9761, 0.2665], ["O", 0.1773, 0.9656, 0.8303], ["Y", 0.1024, 0.8918, 0.2756], ["O", 0.3438, 0.5418, 0.4419], ["O", 0.0399, 0.6238, 0.7704], ["O", 0.3177, 0.9823, 0.5633], ["O", 0.5318, 0.6629, 0.307], ["O", 0.5939, 0.3884, 0.3125], ["N", 0.5293, 0.9541, 0.6339], ["O", 0.8147, 0.2824, 0.3587], ["Y", 0.2371, 0.126, 0.58], ["Y", 0.5334, 0.2191, 0.7936], ["O", 0.9765, 0.2761, 0.2646], ["O", 0.6057, 0.2394, 0.7134], ["O", 0.8722, 0.8411, 0.287], ["Y", 0.529, 0.7425, 0.4672], ["O", 0.4658, 0.2582, 0.8819], ["Y", 0.9281, 0.1161, 0.625], ["O", 0.4861, 0.8385, 0.5306], ["N", 0.6372, 0.1495, 0.4593], ["Y", 0.8722, 0.7753, 0.5794], ["O", 0.056, 0.0105, 0.2093], ["O", 0.2841, 0.3851, 0.3468], ["O", 0.7019, 0.9338, 0.75], ["Y", 0.9401, 0.8748, 0.8317], ["Y", 0.8796, 0.1222, 0.7931], ["O", 0.7014, 0.426, 0.8168], ["O", 0.4888, 0.7412, 0.9021], ["O", 0.0926, 0.3431, 0.5967], ["Y", 0.3016, 0.8615, 0.6398], ["N", 0.7029, 0.3741, 0.5658], ["Y", 0.1696, 0.0673, 0.7346], ["O", 0.91, 0.4777, 0.6745], ["O", 0.0623, 0.7419, 0.6105], ["Y", 0.0199, 0.6425, 0.3994], ["O", 0.0663, 0.118, 0.7999], ["Y", 0.3408, 0.9391, 0.3851], ["O", 0.9218, 0.332, 0.8128], ["N", 0.85, 0.6713, 0.8823], ["Y", 0.331, 0.6224, 0.356], ["O", 0.0626, 0.5284, 0.5194], ["O", 0.5413, 0.0777, 0.3389], ["Y", 0.5247, 0.7494, 0.604], ["O", 0.3739, 0.1721, 0.386], ["Y", 0.1619, 0.774, 0.5178], ["O", 0.7998, 0.9591, 0.8536], ["O", 0.9394, 0.8513, 0.7443], ["O", 0.6255, 0.6665, 0.7946], ["O", 0.3876, 0.5338, 0.565], ["N", 0.7651, 0.8757, 0.4397], ["Y", 0.276, 0.5638, 0.882], ["O", 0.3002, 0.2761, 0.5164], ["Y", 0.6861, 0.0389, 0.3906], ["Y", 0.5236, 0.4324, 0.5413], ["Y", 0.3265, 0.3212, 0.4286], ["Y", 0.9053, 0.0512, 0.2606], ["O", 0.8642, 0.0591, 0.3445], ["Y", 0.6693, 0.4, 0.6505], ["Y", 0.0456, 0.2777, 0.3591], ["O", 0.2217, 0.7588, 0.4382], ["O", 0.4321, 0.3235, 0.6203], ["Y", 0.6203, 0.5315, 0.8612], ["O", 0.7826, 0.6365, 0.6594], ["Y", 0.6329, 0.059, 0.7053], ["Y", 0.3975, 0.5157, 0.7638], ["Y", 0.5672, 0.0585, 0.547], ["O", 0.8291, 0.6734, 0.373], ["N", 0.9707, 0.7677, 0.4948], ["O", 0.813, 0.1389, 0.5517], ["O", 0.3866, 0.4533, 0.85], ["O", 0.1462, 0.6554, 0.8725], ["O", 0.4938, 0.6067, 0.6833], ["Y", 0.9279, 0.5247, 0.8441], ["O", 0.1426, 0.1428, 0.6581], ["O", 0.8246, 0.4766, 0.4379], ["O", 0.3134, 0.8049, 0.3086], ["O", 0.0874, 0.514, 0.3479], ["Y", 0.2955, 0.4196, 0.6418], ["Y", 0.9873, 0.7042, 0.6987], ["O", 0.5519, 0.436, 0.4512], ["Y", 0.5797, 0.844, 0.8221], ["Y", 0.712, 0.6171, 0.3017], ["O", 0.4968, 0.9943, 0.7951], ["O", 0.2178, 0.8917, 0.7163], ["O", 0.2019, 0.4154, 0.7215], ["Y", 0.0427, 0.5163, 0.6053], ["O", 0.6569, 0.9452, 0.2459], ["O", 0.3549, 0.6739, 0.8027], ["O", 0.0042, 0.0133, 0.5641], ["Y", 0.823, 0.3417, 0.5011], ["Y", 0.2513, 0.2203, 0.8529], ["O", 0.7649, 0.8762, 0.632], ["O", 0.1119, 0.8591, 0.3604], ["O", 0.3574, 0.2535, 0.7736], ["Y", 0.9091, 0.0564, 0.4942], ["Y", 0.9051, 0.4073, 0.2918], ["O", 0.8753, 0.189, 0.704], ["Y", 0.6278, 0.3001, 0.3937], ["Y", 0.7162, 0.7612, 0.7095], ["Y", 0.2465, 0.8151, 0.8026], ["N", 0.0682, 0.2433, 0.4474], ["Y", 0.349, 0.2377, 0.3073], ["Y", 0.0086, 0.4122, 0.7337], ["O", 0.9131, 0.6129, 0.2588], ["O", 0.4843, 0.8299, 0.3963], ["O", 0.2602, 0.6485, 0.6309], ["Y", 0.7617, 0.6446, 0.4572], ["Y", 0.9366, 0.9158, 0.3733], ["O", 0.1102, 0.0939, 0.3141], ["O", 0.3229, 0.057, 0.2568], ["O", 0.1375, 0.3243, 0.8948], ["Y", 0.1941, 0.4254, 0.5103], ["H", 0.6292, 0.864, 0.2234], ["H", 0.5778, 0.7635, 0.3], ["H", 0.9105, 0.6144, 0.2203], ["H", 0.1503, 0.09, 0.2076], ["H", 0.4872, 0.2136, 0.9106], ["H", 0.5484, 0.789, 0.9319], ["H", 0.0379, 0.2761, 0.9018], ["H", 0.9125, 0.7148, 0.9151]]}, "definitions": "The barrier for holes is the channel's valence edge less the insulator's, and that for electrons is the insulator's conduction edge less the channel's. By our own rule, the glass's valence edge passes over one filled level for every 20 anions, which in oxides usually puts it 0.2 to 0.7 eV under the highest, and with nitrogen can put it further. Its conduction edge passes over up to as many empty levels that are spread over fewer than ten atoms.", "notes_on_the_results": {"why_null": "Most of this design's stacks have no gap, so charge can cross their interfaces and pin the line-up. The mean barriers are left null, as are those of each stack with no gap."}, "run_times": ["r²SCAN and HSE06 on the channel in our DFT code, 2 runs (3 to 12 atoms): 22 to 28 s each on 16 vCPUs (AMD EPYC, Intel Xeon).", "melt, quench and vibrations of the glass with PET-MAD, 6 runs (102 atoms): 1,821 to 2,378 s each on 4 vCPUs (AMD EPYC).", "r²SCAN relaxation of the glass in our DFT code, 6 runs (102 atoms): 200 to 579 s each on 16 vCPUs (AMD EPYC, Intel Xeon).", "levels of the glass in our DFT code, once with HSE06 and twice with dielectric-dependent PBE0, 6 runs (102 atoms): 327 to 630 s each on 16 vCPUs (AMD EPYC, Intel Xeon).", "melt and quench of the film with PET-MAD, 16 runs (121 atoms): 1,274 to 2,051 s each on 4 vCPUs (AMD EPYC, Intel Xeon).", "relaxation of the sheet on the film with PET-MAD and D3, 16 runs (157 atoms): 256 to 675 s each on 4 vCPUs (AMD EPYC, Intel Xeon).", "r²SCAN+rVV10 relaxation of the stack in our DFT code, 16 runs (157 atoms): 77 to 221 s each on 16 vCPUs (AMD EPYC, Intel Xeon)."]}